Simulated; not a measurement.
{"formula": "Ca3SbP", "space_group": "Pnma", "property": "Bader charges", "method": {"name": "r²SCAN+rVV10, with Bader's analysis of the density", "program": "our DFT code", "known_error": "In our tests on over 100 crystals, our DFT code's and VASP's mean charges of an element differed by 0.01 e in the median, and by about 0.3 e at most, in perchlorates, where our DFT code's match a calculation with all the electrons."}, "notes": ["A Bader charge is not an oxidation state: in a salt it's usually smaller, and in an alloy it also counts how the atoms share the space.", "Our own script averages the atoms' charges, and gives any maximum of the density on a bond between two like atoms of a non-metal or metalloid to those atoms.", "The values leave out spin–orbit coupling.", "The remaining notes are on the crystal's structure and ground state.", "The gap in r²SCAN+rVV10 is typically 20 to 30% too narrow, by our tests."], "structure": {"cell": {"a": 7.785, "b": 10.532, "c": 7.404}, "sites": [["Ca", "4c", 0.047, 0.25, 0.1109], ["Ca", "8d", 0.1965, 0.056, 0.6935], ["Sb", "4c", 0.4332, 0.25, 0.9813], ["P", "4a", 0, 0, 0]], "relaxed_in": "r²SCAN+rVV10", "starting_structure": "a calculated one from the Alexandria database"}, "values": {"mean_charges_e": {"Ca": 1.42, "Sb": -2.11, "P": -2.15}, "mean_basin_volumes_Å3": {"Ca": 16.1, "Sb": 61.8, "P": 41.8}}, "ground_state": {"method": "r²SCAN+rVV10", "program": "our DFT code", "energy_above_hull_meV_per_atom": 0, "magnetic_order": "none"}, "run_times": {"this_property": ["Our DFT code, r²SCAN+rVV10 single point with Bader charges (20 atoms, 72 k-points): 18 s on 16 vCPUs (AMD EPYC)."]}}